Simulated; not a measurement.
{"step": "Al(CH3)F2* → AlF2* + CH3*", "face": "CoAl(110)", "about": "Part of a network of reactions for the thermal atomic layer deposition of CoAl on itself. The slab was cut from the crystal at rev-vdW-DF2's lattice (a = 2.839 Å), and is 6.2 Å thick, with its lowest 50% of atoms held and Al and Co outermost. It's the face that NiAl and RhAl have lowest in rev-vdW-DF2, and its surface energy is 5% above that of CoAl's own lowest, (210), at the middle of the film's range of chemical potentials. In rev-vdW-DF2's tests of this slab with Cl, CO and an adatom, a finer k-mesh than the energies' moved an energy of adsorption by up to 0.02 eV (0.8%), a wider cell (where the site was the same) by 0.006 eV (0.3%), and more held layers by 0.04 eV (1.9%), where the percentages are of those energies' mean size. The clean slab has no moment in rev-vdW-DF2, but r²SCAN+rVV10 has a magnetic state that is 41 meV an atom lower, which isn't used.", "method": "Plane-wave PAW DFT in our DFT code. rev-vdW-DF2 made the structures and vibrations, from starts that learned potentials proposed, and r²SCAN+rVV10, optB88-vdW and RPBE are single points on those structures. optB88-vdW is close kin to rev-vdW-DF2, so their agreement shows little, and RPBE has no dispersion, so it binds large fragments too weakly. A star marks what is adsorbed. Each fragment is alone in its cell on a clean face, where a film that grows is crowded and rough. Energies are electronic, with no zero-point energy unless they say so. The slab is Al32Co32, with its lowest 32 atoms held, in a cell of 0.91 nm² by 25 Å, with a dipole correction. Its k-mesh is 2×2 shifted for structures and 3×3 shifted for energies, which are extrapolated from a Gaussian smearing of 0.2 eV. Each energy had a search for lower electronic states. rev-vdW-DF2's also tested for a magnet, and the other methods have spin only where it found one. Wavenumbers are with the slab held still, so by the reduced mass the stretch of a bond to one of its atoms is too low, by up to about half where that atom is much the lighter. Reactants and products are each at their lowest found, and apart, from runs that aren't among those timed here. Free molecules and solids were relaxed in rev-vdW-DF2 too, in cells and meshes of their own, and each method has one cutoff for them and the slab. Atoms count as bonded within 1.22 times the sum of their covalent radii plus 0.1 Å, and hollows of different stacking aren't told apart.", "search": "The learned potential PET-MAD began 18 scans and 40 guesses with the bonds half made, and refined the lowest, which it also tried at 24 other places. Another learned potential climbed from 32 copies of the lowest tops. DFT tried 3 of the lowest paths, and a lower one may exist. Moves between sites and conformers are taken to be faster than the step. One calculator jumped between all these structures, which is the likely cause of any warning on its trajectory's energy.", "known_errors": ["Against 15 barriers of small molecules on Ru, Rh, Ir and NiAl, derived from measurements (three are those of functionals that match molecular beams, one of them RPBE), the mean absolute error was 0.41 eV (46% of the mean size) in rev-vdW-DF2, 0.50 (55%) in r²SCAN+rVV10, 0.35 (39%) in optB88-vdW and 0.16 (18%) in RPBE. On average rev-vdW-DF2 put the 7 from the gas 0.56 eV (77%) too low, the 5 splittings on the surface 0.29 eV (31%) too low and the 3 recombinations 0.28 eV (22%) too high. In rev-vdW-DF2, 29 differences between them of over 0.2 eV (0.87 on average) were 58% off, and 86% had the right sign. So rev-vdW-DF2 missed our pass mark (0.2 eV and 25%, with differences under 50% off and 85% right in sign). RPBE met it. Trends between faces are barely tested. No measured case had a halogen, a precursor or a large ligand, or was on Mo or a silicide.", "In all 26 whole reactions that were checked against tabulated enthalpies (of metal halides, carbonyls and RuO₄), all four methods put the way from the gaseous precursor to the film too far uphill, by a mean 1.6 to 1.9 eV a molecule (47% to 57% of the mean size). Their spread doesn't show this error, and how it's shared among the steps is unknown.", "A random 162 steps were searched again on PET-MAD alone, about three times as hard and from another seed. In rev-vdW-DF2 its top was over 0.1 eV lower (about 14% of a typical barrier) in 24, and that much higher in 11. Only 10 of the lower ones were converged saddles that lead to the products, and those were at most 0.5 eV lower.", "As a test of the program alone, VASP made r²SCAN+rVV10 single points on the same structures for 1099 steps of smaller fragments without spin. Its barriers differed from our DFT code's by a mean 0.004 eV (0.6% of their mean size), and by at most 0.03."], "outcome": "On the lowest proposed path DFT found no saddle, and its start relaxed straight to the products. The top is no stationary point: DFT relaxed it with its reacting coordinates held where PET-MAD's path was highest, and with springs on any other bond within the adsorbate that was about to part.", "top_above_the_reactants_eV": {"r²SCAN+rVV10": 0.05, "optB88-vdW": 0.29, "RPBE": 0.34}, "top_above_the_free_molecule_eV": {"r²SCAN+rVV10": -1.81, "optB88-vdW": -1.46, "RPBE": -0.61, "signs": "agree"}, "reaction_energy_eV": {"rev-vdW-DF2": -0.3, "r²SCAN+rVV10": -0.44, "optB88-vdW": -0.11, "RPBE": -0.09, "range": "0.35 eV, 149% of their mean size (0.33 eV without RPBE)", "signs": "agree"}, "rates": {"about": "By transition-state theory, at kT/h over the highest in free energy of the top and the two sides, with no tunnelling, diffusion or count of equivalent paths. Where two fragments meet, a constant is per site, and is to be multiplied by both coverages. The adsorbate's atoms vibrate harmonically on a rigid slab, with imaginary modes and those under 50 cm⁻¹ raised to that, which understates the entropy of what is loosely bound.", "°C": [200, 300, 400], "forward": {"rev-vdW-DF2_zero_point_change_to_the_top_eV": 0.0, "rev-vdW-DF2_prefactor_over_the_top_at_300_°C_per_s": "7.6e+11", "log10_rate_constant_per_s": {"rev-vdW-DF2": [9.9, 10.3, 10.5], "r²SCAN+rVV10": [11.4, 11.4, 11.5], "optB88-vdW": [8.8, 9.3, 9.7], "RPBE": [8.2, 8.8, 9.3], "range": [3.2, 2.6, 2.2], "range_without_RPBE": [2.6, 2.1, 1.8]}}, "backward": {"rev-vdW-DF2_zero_point_change_to_the_top_eV": 0.05, "rev-vdW-DF2_prefactor_over_the_top_at_300_°C_per_s": "1.1e+12", "log10_rate_constant_per_s": {"rev-vdW-DF2": [6.3, 7.3, 8.0], "r²SCAN+rVV10": [6.3, 7.3, 8.0], "optB88-vdW": [7.2, 8.0, 8.6], "RPBE": [6.8, 7.7, 8.3], "range": [0.9, 0.7, 0.6], "range_without_RPBE": [0.9, 0.7, 0.6]}}, "from_the_gas": {"about": "Of an ideal gas that is trapped at every collision, and then either leaves or takes this step, on 15 sites a nm².", "collisions_per_site_and_s_at_10_Pa": [9000.0, 8200.0, 7600.0], "log10_chance_per_collision": {"rev-vdW-DF2": [0.0, 0.0, 0.0], "r²SCAN+rVV10": [0.0, 0.0, 0.0], "optB88-vdW": [0.0, 0.0, 0.0], "RPBE": [-0.3, -0.9, -1.5], "range": [0.3, 0.9, 1.5], "range_without_RPBE": [0.0, 0.0, 0.0]}}}, "in_rev-vdW-DF2": {"apart": {"Al(CH3)F2*": "Al to 2 Al and 1 Co; F to 1 Al (×2)", "AlF2*": "Al to 2 Al and 2 Co; F to 1 Al", "CH3*": "C to 1 Al and 2 Co"}, "along_the_path": {"top": {"eV_against_the_top_on_the_structures_mesh": 0.0, "parting_Al1–C2_Å": 2.04, "bonded": "Al to 2 Al and 2 Co; C to 1 Co; F to 1 Al"}, "after": {"eV_against_the_top_on_the_structures_mesh": -0.42, "parting_Al1–C2_Å": 3.3, "bonded": "Al to 2 Al and 2 Co; C to 1 Al and 2 Co; H to 1 Co; F to 1 Al"}}, "at_the_top": {"bonds_to_the_slab_Å": {"Al1–Co(s)": [2.44, 2.46], "Al1–Al(s)": [2.69, 2.93], "C2–Co(s)": [2.19], "F6–Al(s)": [1.94]}, "own_bonds_Å": {"Al1–C2": 2.04, "C2–H3": 1.1, "C2–H4": 1.11, "C2–H5": 1.1, "Al1–F6": 1.81, "Al1–F7": 1.67}, "bader_charge_e": -0.12, "bader_charges_e": {"Al1": 2.23, "C2": -0.65, "H3": 0.03, "H4": 0.03, "H5": 0.05, "F6": -0.95, "F7": -0.88}, "work_function_eV": {"clean": 5.0, "with_it": 5.38}, "d_band_centre_of_the_bonded_atoms_when_clean_eV": -0.72, "largest_move_of_a_slab_atom_Å": 0.23, "wavenumbers_cm-1": "61 90 109 149 193 211 215 223 265 337 483 512 544 723 798 1227 1382 1422 2845 2936 2966", "structure_Å": "Al1 0.00 0.00 1.90; C2 -0.90 -1.81 2.17; H3 -0.03 -2.28 2.66; H4 -1.41 -1.18 2.93; H5 -1.64 -2.62 2.05; F6 -1.47 1.05 2.05; F7 0.94 0.12 3.27; Al(s) -1.71 1.06 0.12; Al(s) 1.70 -1.35 -0.07; Co(s) 0.83 0.96 -0.19; Co(s) -0.80 -1.37 0.02"}}, "notes": ["Another path has a saddle in rev-vdW-DF2, at +0.65 eV from this top.", "No barrier was sought between the gas and its adsorbed state."], "run_times": ["a search for a fragment's poses with the learned potential PET-MAD (71 atoms): 391 s on 16 vCPUs (AMD EPYC).", "a search for a step's saddles with the learned potential PET-MAD (71 atoms): 1,003 s on 16 vCPUs (AMD EPYC).", "rev-vdW-DF2 search for a saddle and its ends in our DFT code, with the learned potential PET-MAD choosing the steps, 2 runs (71 atoms): 467 to 1,284 s each on 16 vCPUs (AMD EPYC, Intel Xeon).", "rev-vdW-DF2 relaxation of a slab in our DFT code (64 atoms): 17 s on 16 vCPUs (AMD EPYC).", "rev-vdW-DF2 single point on a slab in our DFT code, with a search for lower electronic states, 3 runs (64 to 71 atoms): 11 to 416 s each on 16 vCPUs (AMD EPYC, Intel Xeon).", "r²SCAN+rVV10 single point on a slab in our DFT code, with a search for lower electronic states, 2 runs (64 to 71 atoms): 66 to 84 s each on 16 vCPUs (AMD EPYC).", "optB88-vdW single point on a slab in our DFT code, with a search for lower electronic states, 2 runs (64 to 71 atoms): 23 to 47 s each on 16 vCPUs (AMD EPYC, Intel Xeon).", "RPBE single point on a slab in our DFT code, with a search for lower electronic states, 2 runs (64 to 71 atoms): 18 to 79 s each on 16 vCPUs (AMD EPYC, Intel Xeon).", "searches for saddles and their ends with a learned potential, and not DFT (71 atoms): 23 s on one shared H100.", "rev-vdW-DF2 force constants of an adsorbate by finite differences in our DFT code, 2 runs (71 atoms): 303 to 891 s each on 16 vCPUs (Intel Xeon)."]}